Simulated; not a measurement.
{"formula": "YSi3N5", "space_group": "P2_12_12_1", "property": "point defect", "of": {"defect": "interstitial N"}, "method": {"name": "HSE06 supercell at one k-point, with the atoms held where r²SCAN left them after a search in PBEsol, and corrected for its size", "program": "VASP 6.6.1, with our DFT code for the band gap and the permittivities, and pydefect 0.10.1 for the correction"}, "notes": ["Charges from +1 to −3 were calculated, in a supercell of 72 atoms whose images lie 9.1 Å apart. There, at one mean-value k-point, away from Γ, VASP relaxed 16 defect structures with PBEsol, and then, with r²SCAN, the best at each charge that the defect held. A relaxation stops, often at its first step in the second functional, once it is predicted to gain under 4 meV more in the first or 8 meV in the second, and that gain is counted. One that runs out of steps may have up to 50 meV left. The size correction (after Kumagai and Oba) uses a static permittivity of 12.4 to 17.3 by axis.", "VASP then ran HSE06 on six of the defect's structures and on the perfect cell, with the atoms held. Those are the states that were stable in r²SCAN or might become so, and the hybrid hasn't tested any other charge. The valence-band top is the perfect cell's highest level, moved by r²SCAN's step from its k-point to the true top, and the gap of 5.1 eV is HSE06's by our DFT code.", "Only its likeliest places were calculated, so a lower one may have been missed. Only the nearest neighbours are listed, so longer bonds may be left out.", "The remaining notes are on the crystal's structure and ground state.", "The gap in r²SCAN is typically 20 to 30% too narrow, by our tests."], "caution": "Some of these results are doubtful; see the notes after them.", "values": {"host_band_gap_eV": 5.14, "stable_charges": null, "transition_levels": [{"charges": "+1/-1", "above_valence_band_eV": 2.35, "below_conduction_band_eV": 2.8}, {"charges": "-1/-3", "above_valence_band_eV": 3.01, "below_conduction_band_eV": 2.13}]}, "structure": {"cell": {"a": 4.715, "b": 7.74, "c": 11.158}, "sites": [["Y", "4a", 0.0034, 0.0536, 0.3201], ["Si", "4a", 0.0039, 0.7914, 0.5824], ["Si", "4a", 0.0318, 0.6626, 0.8354], ["Si", "4a", 0.0412, 0.9634, 0.0399], ["N", "4a", 0.0782, 0.8431, 0.9163], ["N", "4a", 0.1812, 0.8819, 0.1693], ["N", "4a", 0.183, 0.7045, 0.6994], ["N", "4a", 0.2048, 0.4782, 0.9002], ["N", "4a", 0.2275, 0.1452, 0.9839]], "relaxed_in": "r²SCAN", "starting_structure": "a guess, made by putting other elements into another crystal's structure, and relaxing or resizing it with learned potentials"}, "ground_state": {"method": "r²SCAN", "program": "our DFT code", "energy_above_hull_meV_per_atom": 31, "magnetic_order": "none"}, "notes_on_the_results": {"notes": ["The study in r²SCAN has these doubts. A separate search, for the crystal's doping limits, found this defect lower, with a formation energy at the valence-band top of 0.61 eV at a charge of +3 and 1.08 eV at +2. So which charges are stable isn't settled, nor is any level or energy that this undercuts. The hybrid ran only on its structures, so a level beside a charge of +3 and +2 isn't settled here either.", "As the Fermi level rises through the gap, the defect's charge seems to go from +1 to −1, then −3. (+1/−1) lies 2.35 eV above the valence-band top and 2.80 eV below the conduction-band bottom. It takes more than one electron at once, but there the charge 0 lies 0.03 eV higher, so near that a negative U isn't shown. (−1/−3) lies 3.01 eV above the valence-band top and 2.13 eV below the conduction-band bottom. It takes more than one electron at once (negative U), and there the charge −2 lies 0.61 eV higher.", "Counting from the valence-band top, the study from r²SCAN's energies, in the same gap, has (+1/0) at 2.23 eV; (0/−1) at 2.42 eV; (−1/−3) at 2.98 eV.", "At a charge of −3, it has 2 Si at 1.71 to 1.79 Å and 1 Y at 2.14 Å, and one N atom has moved 1.2 Å away from it. At a charge of −1, it has 1 N at 1.47 Å and 1 Si at 1.68 Å. At a charge of +1, it has 2 N at 1.48 to 1.56 Å.", "At a charge of 0, HSE06 leaves a force of 1.0 eV/Å, net of any in the perfect cell, on an atom of a localised state that misses being stable by 0.03 eV, so that state might gain up to some tenths of an eV by relaxing.", "HSE06 often makes so wide a gap too narrow, by a few tenths of an eV or, in the widest, by over 2 eV, so levels may lie further from one edge or both than is given, and one just inside the true gap may be missed."], "on_the_method": {"known_error": "This sort of defect wasn't checked systematically, but donors' levels deeper than 0.1 eV were 0.3 eV from measured ones on average, and anion vacancies' 0.5 eV."}}, "run_times": {"this_property": ["Our DFT code, r²SCAN single point (36 atoms, 30 k-points): 22 s on 4 vCPUs (AMD EPYC).", "Our DFT code, HSE06 single point with band energies (36 atoms, 18 k-points, bands at 6 k-points): 3.4 min on 16 vCPUs (AMD EPYC).", "Our DFT code, r²SCAN single point with band energies (36 atoms, 72 k-points, bands at 4 k-points): 16 s on 16 vCPUs (AMD EPYC).", "Our DFT code, r²SCAN DFPT Γ-point phonons, permittivity and Born charges with their ground state (36 atoms, 30 k-points, further k-points of its own for the field's response): 2.4 min on 16 vCPUs (AMD EPYC).", "pydefect, finite-size charge corrections, 31 runs: 2 to 4 s each on 4 vCPUs, summing to 73 s.", "Its runs, timed or not, include those on the perfect crystal, and the semilocal search for the defect's structures."]}}